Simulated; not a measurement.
{"formula": "Sb2TeSe2", "space_group": "Pnma", "property": "band gap", "method": {"name": "HSE06, without phonons or spin–orbit coupling, but for the values that name the coupling", "program": "dft", "known_error": "In our tests on 27 semiconductors to which it gave under 1 eV, HSE06 missed the measured gap by 0.2 eV on average."}, "notes": ["HSE06's band edges were sought on its k-mesh, at points where the ground state's bands lie at or near their edges, and where its own levels pointed to a narrower gap. So a place that symmetry doesn't fix is usually taken from those bands, and is only rough.", "The change that spin–orbit coupling makes to the gap is from HSE06 made self-consistent with it.", "Coordinates of k are in the reciprocal axes of the conventional cell."], "caution": "The crystal's structure or ground state is in some doubt; see the notes after the results.", "structure": {"cell": {"a": 8.672, "b": 5.703, "c": 12.73}, "sites": [["Sb", "4c", 0.1565, 0.25, 0.094], ["Sb", "4c", 0.1473, 0.25, 0.7719], ["Te", "4c", 0.3723, 0.25, 0.9305], ["Se", "4c", 0.3705, 0.25, 0.2387], ["Se", "4c", 0.399, 0.25, 0.5992]], "relaxed_in": "r²SCAN+rVV10", "starting_structure": "a calculated one from the Alexandria database"}, "values": {"band_gap_eV": 0.36, "gap_type": "indirect", "valence_top_at": "near k = (0, 0.47, 0)", "conduction_bottom_at": "zone-boundary point k = (0, 0.5, 0.5)", "least_direct_gap_eV": 0.51, "least_direct_gap_at": "near k = (0, 0.44, 0)", "band_gap_with_spin_orbit_eV": 0.34, "least_direct_gap_with_spin_orbit_eV": 0.45}, "ground_state": {"method": "r²SCAN+rVV10", "program": "dft", "energy_above_hull_meV_per_atom": 92, "band_gap_eV": 0.21, "band_gap_with_spin_orbit_eV": 0.2, "magnetic_order": "none"}, "notes_on_the_results": {"notes": ["At their nearest, the two edges' k-points lie 0.25 Å⁻¹ apart.", "The coupling changes the ground state's gap by at most a third, and on average narrows its direct gaps by under a third of the least one, so the bands are taken not to be inverted by it.", "The remaining notes are on the crystal's structure and ground state.", "Another structure of this formula, one from the Materials Project in space group R3m, whose strongest bonds, judged by their lengths, form layers, lies 83 meV per atom below the crystal.", "The ground state's band edges weren't searched for again with spin–orbit coupling, so its gap with that may be too wide."]}, "run_times": {"this_property": ["HSE06 single point with band energies, 8 runs (20 atoms): from 42 s (18 k-points, bands at 10 k-points) to 83 s (45 k-points, bands at 10 k-points) on 32 vCPUs (AMD EPYC), summing to 7.4 min.", "HSE06 single point with band energies, 4 runs (20 atoms, 8 k-points): from 37 s (bands at 7 k-points) to 52 s (bands at 8 k-points) on 16 vCPUs (AMD EPYC), summing to 3.0 min.", "HSE06+SOC single point with band energies, 4 runs (20 atoms, 18 k-points): from 4.2 min (bands at 2 k-points) to 8.6 min (bands at 9 k-points) on 32 vCPUs (AMD EPYC), summing to 27 min.", "Together these used 19 vCPU-hours."]}}